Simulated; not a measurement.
{"material": "amorphous Si₃₀Ta₂₆Hf₂₅Ti₁₉ oxide", "family": "amorphous high-κ oxides", "design": {"base": "Hf", "second": "Ti", "second_percent": 19, "third": "Si", "third_percent": 30, "fourth": "Ta", "fourth_percent": 26, "nitrogen": 0}, "nominal_atomic_percent": {"Hf": 7.99, "O": 68.05, "Si": 9.58, "Ta": 8.31, "Ti": 6.07}, "method": "One cell of this glass, which learned potentials quenched from the melt and DFT then relaxed. One cell's values scatter about the glass's. Springs kept the hot anions from pairing. So fast a quench leaves more disorder than a real glass has, and the composition may really crystallise or unmix. VASP then calculated the cells in r²SCAN+rVV10 at one k-point, without spin. A cell counts as relaxed if no force is over 0.15 eV/Å. A learned potential proposes how the ions follow a strain or a field, and directions in which it slides are pinned. That can leave one cell's modulus a fifth too high. The moduli are Voigt's averages, an upper bound. Neighbours are counted within 1.32 times the cation's usual distance to its three nearest anions, and their means are over the cations. The mean bond length averages each kind of bond's median. The formation energy is from the elements' crystals and molecules, whose runs had their own cutoff and k-meshes, with no correction. The electrons' responses are plain r²SCAN's. The spectrum is of independent electrons on a finer mesh, with the empty bands raised by HSE06's shift. Tauc's line is fitted where α is 30,000 to 200,000 per cm, and no gap is given where it ends well below the cells' lowest transitions. The index is at 633 nm, from ε∞ in a finite field, with that spectrum's dispersion.", "check_against_measurements": {"summary": "Against measurements on dense films and bulk glasses of oxides and oxynitrides, this method's mean error, and its root-mean-square error in a change, were: density 1% low and 5% (45 cases); Young's modulus 18% low and 21% (29 cases); index 1% high and 3% (34 cases); dielectric constant κ 3% low and 37% (76 cases); Tauc gap 13% low and 23% (31 cases, and 1 with no value). Over amorphous materials of all sorts, they were 1% high and 2% for 50 bond lengths, and 1% high and 13% for 53 coordination numbers. No formation energy or thermal conductivity was compared.", "properties": {"density": {"bar": "met", "least_change_taken_as_resolved": "12%"}, "Young's modulus": {"bar": "missed, with an error in a change of 21% (23% among films), against a bar of 11% and 64% for predicting no change", "least_change_taken_as_resolved": "26%"}, "refractive index": {"bar": "missed, with an error in a change of 4.1% among films, against a bar of 3.5% and 19% for predicting no change", "least_change_taken_as_resolved": "7%"}, "dielectric constant κ": {"bar": "missed, with an error in a change of 37% (45% among films), against a bar of 15% and 90% for predicting no change", "least_change_taken_as_resolved": "57%"}, "Tauc gap": {"bar": "missed, with an error in a change of 23%, against a bar of 9% and 39% for predicting no change", "least_change_taken_as_resolved": "26%"}, "mean bond length": {"bar": "missed, with an error in a change of 2.7% among films, against a bar of 2% and 22% for predicting no change", "least_change_taken_as_resolved": "4%"}, "mean coordination number": {"bar": "missed, with an error in a change of 13% (15% among films), against a bar of 10% and 69% for predicting no change", "least_change_taken_as_resolved": "17%"}}}, "atoms_in_the_cell": {"Hf": 7, "O": 66, "Si": 10, "Ta": 8, "Ti": 6}, "density_g_per_cm3": 5.646, "youngs_modulus_gpa": 94.655, "mean_coordination": 5.161, "mean_bond_length_angstrom": 1.9, "formation_energy_ev_per_atom": -3.179, "bulk_modulus_gpa": 67.671, "shear_modulus_gpa": 37.358, "failures": [], "structure_from_the_learned_potential": {"cubic_cell_side_angstrom": 10.865, "positions_angstrom": {"Hf": [[8.153, 5.648, 2.92], [9.22, 3.731, 0.178], [9.298, 9.532, 9.614], [10.155, 1.546, 5.281], [9.987, 0.258, 1.594], [0.94, 9.631, 5.984], [1.464, 2.244, 0.367]], "O": [[4.131, 3.718, 3.407], [3.461, 2.694, 0.583], [2.91, 1.437, 3.299], [0.563, 2.11, 6.917], [5.067, 5.28, 5.446], [5.391, 1.092, 10.116], [3.121, 9.956, 2.302], [6.117, 4.971, 2.858], [8.416, 3.646, 2.344], [10.721, 9.197, 1.979], [8.147, 1.55, 4.653], [9.22, 5.69, 0.982], [1.603, 3.686, 3.235], [10.26, 2.168, 0.851], [10.32, 3.347, 4.56], [2.92, 2.805, 5.561], [3.553, 1.642, 8.165], [2.241, 6.038, 7.272], [9.439, 0.449, 8.756], [8.862, 7.521, 2.874], [1.187, 0.57, 1.439], [4.804, 5.758, 8.239], [1.405, 10.545, 7.74], [6.311, 3.101, 4.674], [0.697, 7.733, 6.262], [7.088, 9.43, 6.473], [3.239, 7.005, 4.448], [4.987, 9.326, 4.603], [6.513, 3.343, 7.683], [7.72, 2.442, 10.667], [5.581, 4.326, 10.45], [7.051, 6.765, 1.219], [7.887, 5.428, 9.879], [10.486, 0.592, 3.437], [3.461, 10.791, 6.155], [5.994, 0.875, 6.38], [4.188, 7.918, 6.936], [8.194, 5.253, 4.876], [8.399, 10.62, 0.194], [2.192, 8.492, 8.948], [9.589, 7.745, 0.013], [10.122, 5.662, 6.836], [2.921, 10.78, 9.998], [9.169, 8.613, 7.919], [4.776, 7.768, 2.13], [5.939, 2.271, 1.831], [0.337, 9.844, 10.149], [1.318, 6.772, 1.342], [1.011, 4.25, 0.503], [2.429, 5.927, 9.947], [4.889, 10.152, 8.358], [0.985, 1.761, 9.466], [9.791, 10.074, 5.848], [8.716, 7.596, 5.643], [9.819, 3.546, 9.215], [1.885, 9.239, 4.232], [8.863, 2.113, 6.895], [5.988, 9.986, 0.911], [10.452, 5.609, 3.13], [4.539, 7.784, 10.139], [1.231, 0.647, 5.154], [7.336, 8.05, 10.112], [3.469, 5.247, 1.303], [1.204, 5.273, 5.17], [7.994, 0.9, 2.214], [7.496, 5.863, 7.333]], "Si": [[8.649, 8.995, 6.445], [8.645, 6.076, 6.197], [1.668, 10.018, 9.271], [2.015, 5.515, 0.611], [0.394, 4.504, 3.984], [0.763, 6.152, 6.446], [2.826, 2.888, 3.954], [4.205, 0.53, 9.167], [5.421, 4.369, 4.195], [8.193, 6.746, 10.834]], "Ta": [[10.403, 7.4, 1.809], [6.441, 4.915, 8.607], [5.212, 10.019, 6.466], [3.372, 7.067, 8.829], [3.715, 8.641, 3.456], [4.752, 3.847, 1.152], [5.815, 8.204, 0.585], [6.837, 0.971, 0.513]], "Ti": [[10.296, 1.992, 8.418], [3.741, 6.416, 6.015], [7.169, 2.215, 6.241], [1.722, 0.068, 3.183], [2.42, 1.428, 6.711], [7.436, 2.365, 3.148]]}}, "structure_relaxed_by_dft": {"cubic_cell_side_angstrom": 10.832, "positions_angstrom": {"Hf": [[8.13, 5.643, 2.891], [9.217, 3.749, 0.155], [9.235, 9.501, 9.571], [10.105, 1.482, 5.257], [9.989, 0.259, 1.542], [1.021, 9.598, 5.995], [1.477, 2.266, 0.365]], "O": [[4.131, 3.675, 3.409], [3.471, 2.701, 0.609], [2.949, 1.367, 3.307], [0.557, 2.111, 6.87], [5.042, 5.268, 5.434], [5.384, 1.111, 10.071], [3.085, 9.861, 2.229], [6.084, 4.96, 2.831], [8.396, 3.651, 2.306], [10.759, 9.186, 2.019], [8.084, 1.474, 4.65], [9.232, 5.699, 0.96], [1.593, 3.613, 3.23], [10.24, 2.168, 0.825], [10.235, 3.295, 4.514], [2.927, 2.771, 5.554], [3.545, 1.621, 8.135], [2.198, 6.002, 7.266], [9.394, 0.455, 8.725], [8.853, 7.511, 2.882], [1.222, 0.594, 1.42], [4.756, 5.726, 8.215], [1.335, 10.534, 7.773], [6.331, 3.11, 4.665], [0.703, 7.697, 6.197], [7.076, 9.442, 6.451], [3.2, 6.935, 4.389], [4.947, 9.307, 4.568], [6.486, 3.339, 7.647], [7.71, 2.459, 10.618], [5.593, 4.357, 10.441], [7.059, 6.759, 1.208], [7.886, 5.435, 9.83], [10.475, 0.594, 3.396], [3.341, 10.636, 6.198], [5.862, 0.89, 6.322], [4.112, 7.865, 6.911], [8.131, 5.252, 4.85], [8.364, 10.597, 0.188], [2.135, 8.473, 8.958], [9.587, 7.766, 0.032], [10.049, 5.657, 6.819], [2.915, 10.752, 9.993], [9.168, 8.577, 7.873], [4.803, 7.705, 2.123], [5.947, 2.259, 1.844], [0.292, 9.88, 10.194], [1.364, 6.782, 1.389], [1.006, 4.259, 0.533], [2.42, 5.906, 9.935], [4.89, 10.1, 8.343], [1.0, 1.785, 9.421], [9.8, 10.059, 5.832], [8.674, 7.597, 5.594], [9.796, 3.564, 9.151], [1.908, 9.19, 4.214], [8.819, 2.103, 6.868], [5.961, 9.982, 0.929], [10.423, 5.574, 3.117], [4.529, 7.762, 10.097], [1.223, 0.629, 5.135], [7.342, 8.065, 10.065], [3.475, 5.246, 1.342], [1.177, 5.204, 5.171], [8.016, 0.91, 2.192], [7.428, 5.898, 7.304]], "Si": [[8.643, 8.992, 6.405], [8.581, 6.084, 6.169], [1.63, 10.006, 9.299], [2.027, 5.517, 0.641], [0.374, 4.442, 3.968], [0.731, 6.117, 6.428], [2.831, 2.827, 3.945], [4.197, 0.519, 9.145], [5.413, 4.354, 4.187], [8.2, 6.75, 10.788]], "Ta": [[10.402, 7.396, 1.828], [6.409, 4.91, 8.584], [5.174, 9.969, 6.442], [3.343, 7.054, 8.802], [3.697, 8.575, 3.415], [4.767, 3.86, 1.182], [5.81, 8.198, 0.577], [6.824, 0.986, 0.507]], "Ti": [[10.272, 1.993, 8.387], [3.673, 6.362, 5.972], [7.126, 2.185, 6.229], [1.72, 0.035, 3.15], [2.386, 1.418, 6.71], [7.457, 2.348, 3.141]]}}, "run_times": ["melt and quench on the learned potential PET-MAD-S 1.6 (with VASP's single points, to correct its pressure), 6 runs (97 to 100 atoms): 5,019 to 12,192 s each on 4 vCPUs (AMD EPYC, Intel Xeon).", "r²SCAN+rVV10 relaxation in VASP, 6 runs (97 to 100 atoms): 494 to 3,596 s each on 16 vCPUs (AMD EPYC, Intel Xeon).", "r²SCAN response to a field in VASP, 4 runs (97 to 100 atoms): 1,080 to 2,137 s each on 16 vCPUs (AMD EPYC, Intel Xeon).", "r²SCAN+rVV10 force constants in VASP, 4 runs (97 to 100 atoms): 619 to 764 s each on 16 vCPUs (AMD EPYC, Intel Xeon).", "r²SCAN+rVV10 elastic constants in VASP, 5 runs (97 to 100 atoms): 1,121 to 1,490 s each on 16 vCPUs (AMD EPYC, Intel Xeon).", "HSE06 levels in VASP, 4 runs (97 to 100 atoms): 220 to 400 s each on 16 vCPUs (AMD EPYC).", "r²SCAN optical spectrum in VASP, 4 runs (97 to 100 atoms): 636 to 907 s each on 16 vCPUs (AMD EPYC, Intel Xeon).", "r²SCAN+rVV10 elastic constants in VASP, with no result: 1,452 s on 16 vCPUs (AMD EPYC)."]}